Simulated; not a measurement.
{"formula": "Ba2MgSe3", "space_group": "Pnma", "property": "dielectric response", "method": {"name": "r²SCAN perturbation theory for the field, and r²SCAN+rVV10 finite displacements for the vibrations, at 0 K", "program": "dft", "known_error": "In our tests against measurements, in r²SCAN, electronic permittivities of main-group and closed-shell compounds were typically 4% too high (65 crystals), and static ones under 20 were 4% off (85, mostly measured at room temperature)."}, "notes": ["The indices and the reflectance, at normal incidence, hold well below the gap and above the vibrations, and the polarisability is by Clausius and Mossotti's relation. A single permittivity is a mean over directions, and the single index and the reflectance follow from the mean electronic permittivity. The principal indices are listed lowest first, and the birefringence is their spread.", "Tensors have x along a and y in the plane of a and b, and a Born tensor is that of the atom at its site's listed position, with a row for each direction of the field. An element's sites are numbered in the structure's order.", "The listed frequencies are harmonic, at Γ and transverse, with each degenerate set given once. Stability away from Γ wasn't calculated.", "The remaining notes are on the crystal's structure and ground state.", "The gap in r²SCAN+rVV10 is typically 20 to 30% too narrow, by our tests."], "values": {"static_permittivity": 11.1, "electronic_permittivity": 5.01, "ionic_permittivity": 6.05, "refractive_index": 2.24, "principal_refractive_indices": [2.237, 2.238, 2.242], "birefringence": 0.005, "reflectance_below_the_gap": 0.146, "electronic_polarisability_Å3_per_formula_unit": 25.1, "static_permittivity_tensor": [[11.3, 0, 0], [0, 10.6, 0], [0, 0, 11.3]], "electronic_permittivity_tensor": [[5.01, 0, 0], [0, 5.0, 0], [0, 0, 5.03]], "born_charges_e": [{"site": "Ba1", "mean": 2.54, "tensor": [[2.5, 0, -0.23], [0, 2.81, 0], [-0.29, 0, 2.3]]}, {"site": "Ba2", "mean": 2.62, "tensor": [[2.73, 0, 0.01], [0, 2.3, 0], [-0.12, 0, 2.82]]}, {"site": "Mg", "mean": 1.87, "tensor": [[1.75, 0, -0.01], [0, 2.04, 0], [0, 0, 1.81]]}, {"site": "Se1", "mean": -2.3, "tensor": [[-2.18, 0, -0.09], [0, -2.67, 0], [-0.15, 0, -2.05]]}, {"site": "Se2", "mean": -2.39, "tensor": [[-2.36, 0, 0.05], [0, -2.28, 0], [-0.01, 0, -2.53]]}, {"site": "Se3", "mean": -2.33, "tensor": [[-2.43, 0, 0.03], [0, -2.19, 0], [-0.01, 0, -2.36]]}], "infrared_active_frequencies_cm-1": [43, 58, 60, 73, 74, 83, 93, 98, 99, 100, 101, 105, 106, 112, 122, 122, 129, 130, 147, 154, 162, 171, 254, 277, 277, 295, 295], "permittivity_that_each_adds": [0.01, 0.0, 0.03, 0.01, 0.03, 0.75, 0.03, 0.01, 1.3, 0.26, 0.07, 0.02, 0.07, 0.0, 0.83, 1.21, 0.45, 0.04, 0.13, 0.03, 0.0, 0.01, 0.35, 0.0, 0.2, 0.18, 0.02], "other_optical_frequencies_cm-1": [33, 38, 40, 57, 58, 60, 64, 65, 70, 72, 81, 82, 82, 92, 93, 94, 98, 101, 103, 106, 108, 109, 110, 113, 118, 121, 122, 122, 124, 129, 133, 135, 142, 163, 166, 254, 255, 255, 276, 294, 304, 306], "highest_polar_longitudinal_frequency_cm-1": 313}, "structure": {"cell": {"a": 9.201, "b": 4.477, "c": 17.824}, "sites": [["Ba", "4c", 0.08, 0.25, 0.2137], ["Ba", "4c", 0.2363, 0.25, 0.9563], ["Mg", "4c", 0.1247, 0.25, 0.6319], ["Se", "4c", 0.0066, 0.25, 0.4018], ["Se", "4c", 0.1822, 0.25, 0.7728], ["Se", "4c", 0.3762, 0.25, 0.5723]], "relaxed_in": "r²SCAN+rVV10", "starting_structure": "a calculated one from the Alexandria database"}, "ground_state": {"method": "r²SCAN+rVV10", "program": "dft", "energy_above_hull_meV_per_atom": 0, "magnetic_order": "none"}, "notes_on_the_results": {"notes": ["Of the 6.05 that the ions add to the mean permittivity, 1.30 comes from the vibration at 99 cm⁻¹ (kinetic energy 58% Se and 40% Ba), 1.21 from that at 122 cm⁻¹ (69% Se and 31% Ba) and 0.83 from that at 122 cm⁻¹ (54% Se and 44% Ba). The lowest vibration that adds 0.1 or more is at 83 cm⁻¹ (83% Se and 16% Ba), and adds 0.75. The polar vibrations' mean frequency, weighted by what each adds and taken over inverse squares, is 112 cm⁻¹.", "The lowest optical vibration's kinetic energy is 59% Ba and 38% Se, and the highest one's 84% Mg and 15% Se.", "The structure's symmetry forbids piezoelectricity."]}, "run_times": {"this_property": ["r²SCAN+rVV10 finite-difference Γ-point phonons with their ground state (24 atoms, 30 k-points): 3.4 min on 16 vCPUs (AMD EPYC).", "r²SCAN DFPT permittivity and Born charges with their ground state (24 atoms, 30 k-points, further k-points of its own for the field's response): 92 s on 16 vCPUs (Intel Xeon).", "Together these used 79 vCPU-minutes."]}}